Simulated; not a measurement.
{"formula": "YPt2In5", "space_group": "Immm", "property": "electric field gradients and quadrupole couplings", "method": {"name": "r²SCAN", "program": "dft", "known_error": "These runs use's own PAW data, which differ from the ground state's."}, "notes": ["The gradients are for atoms at rest. Vzz is the tensor's principal value of largest size. A coupling is the size of eQVzz/h, for the isotope's tabulated quadrupole moment Q (Stone, IAEA, INDC(NDS)-0833, 2021). A site's number counts its element's sites in the structure's order.", "Spin–orbit coupling is left out, which can move the gradients at and beside Pt and In. In our tests it moved some heavy elements' by next to nothing, and Bi's in Bi₂Se₃ by over half.", "At Y, In1 and In2, a coarser mesh of k-points may change the gradient by up to a quarter, or by 0.04 × 10²¹ V/m² where it is small.", "We haven't compared a gradient at Pt with measurement, so the known error doesn't cover it."], "caution": "Some of these results are doubtful; see the notes after them.", "values": {"sites": {"Y": {"Vzz_1e21_V_per_m2": 14.4, "asymmetry": 0.15}, "Pt": {"Vzz_1e21_V_per_m2": -7.06, "asymmetry": 0.86, "Vzz_axis": "along b"}, "In1": {"Vzz_1e21_V_per_m2": -13.4, "asymmetry": 0.46, "isotope": "115In", "quadrupole_coupling_size_MHz": 251, "highest_NQR_line_MHz": 41.0}, "In2": {"Vzz_1e21_V_per_m2": -8.64, "asymmetry": 0.22, "isotope": "115In", "quadrupole_coupling_size_MHz": 161, "highest_NQR_line_MHz": 26.8}}}, "structure": {"cell": {"a": 4.185, "b": 8.428, "c": 10.074}, "sites": [["Y", "2a", 0, 0, 0], ["Pt", "4j", 0.5, 0, 0.2257], ["In", "2d", 0.5, 0, 0.5], ["In", "8l", 0, 0.1897, 0.3455]], "relaxed_in": "r²SCAN", "starting_structure": "a guess, made by putting other elements into a known structure and scaling its cell"}, "ground_state": {"method": "r²SCAN", "program": "dft", "energy_above_hull_meV_per_atom": 109, "magnetic_order": "none"}, "notes_on_the_results": {"notes": ["By Löwdin's projections in the DFT code, Pt's d orbitals hold 9.09 electrons, and dxy + dx²−y² − (dxz + dyz)/2 − dz² is +0.05, with z along the axis of Vzz. These counts move charge from anions to cations, so they compare only between sites with like neighbours, and to about 0.03 electron. A positive imbalance makes Vzz more positive, but uneven p orbitals, which aren't counted, often outweigh it.", "The gradient at Pt is what is left of large parts that cancel.", "Where the asymmetry is near 1, Vzz's sign and axis say little."]}, "run_times": {"this_property": ["r²SCAN single point with electric field gradients (8 atoms, 2,304 k-points): 2.8 min on 4 vCPUs (Intel Xeon).", "r²SCAN single point with electric field gradients on a coarser k-mesh as a check (8 atoms, 1,152 k-points): 61 s on 4 vCPUs (Intel Xeon).", "r²SCAN single point (8 atoms, 540 k-points): 31 s on 4 vCPUs (AMD EPYC).", "Together these used 17 vCPU-minutes."]}}